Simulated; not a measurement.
{"series": "The cleavage of MAX-phase Ti2AlN", "what_changes": "the plane", "about": "These values are gathered from the members' own records, and the series may have further members that aren't given here. A pair of members is compared in the methods that have both. The methods disagree on it if two put it in opposite orders, each by more than any stated margin, and it's otherwise too close to tell if one is within that margin. Signs are counted likewise. A percentage is null where the mean size is within the margin. Agreement between methods doesn't show that they're right.", "quantities": [{"quantity": "the lowest relaxed work of separation, in J/m²", "methods_and_checks": ["The work of separation is the energy to part the crystal at a cut, per unit area, and so is the sum of the two new faces' energies. The rigid one moves the two sides apart with no atom relaxed, and the traction is its slope with the opening. r²SCAN relaxed a member in VASP 6.6.1 (a patched build), and any other functional is a single point on its structures, strained to its own lattice but for HSE06 and r²SCAN+rVV10. The main method missed its check against published measurements, most of them taken from abstracts or at second hand: Griffith's toughness was off by 64% (1.3 MPa√m) at the median of 12 measured planes of metallic crystals, and too low in 9, as plastic flow adds to the real one, and the order was right in 60% of the pairs whose measurements differ by over 30%. The plane of lowest toughness was one that is seen to cleave most readily in 36 of 47 crystals."], "members": [{"member": "(0 0 0 1)", "note": "r²SCAN gave the host's atoms at the faces moments of up to 0.48 μB, though the crystal isn't a magnet. It tends to overstate metals' magnetism.", "r2SCAN": 4.69, "PBEsol": 4.72, "RPBE": 4.13, "r2SCAN+rVV10": 5.07}, {"member": "(1 0 -1 0)", "note": "No wider cell was searched.", "r2SCAN": 3.74, "PBEsol": 3.99, "RPBE": 3.08, "r2SCAN+rVV10": 4.23}], "agreement": {"margin": 0.03, "all methods": {"on_each_member's_sign": {"agree": 2, "disagree": 0}, "on_each_pair's_order": {"agree": 1, "disagree": 0}}, "PBEsol against r2SCAN": {"on_each_member's_sign": {"agree": 2, "disagree": 0}, "on_each_pair's_order": {"agree": 1, "disagree": 0}, "mean_difference": 0.14, "mean_absolute_difference_as_percent_of_the_mean_size": 3.3, "mean_absolute_difference_in_changes_between_members_as_percent_of_their_mean_size": 23.2}, "RPBE against r2SCAN": {"on_each_member's_sign": {"agree": 2, "disagree": 0}, "on_each_pair's_order": {"agree": 1, "disagree": 0}, "mean_difference": -0.61, "mean_absolute_difference_as_percent_of_the_mean_size": 14.5, "mean_absolute_difference_in_changes_between_members_as_percent_of_their_mean_size": 10.5}, "r2SCAN+rVV10 against r2SCAN": {"on_each_member's_sign": {"agree": 2, "disagree": 0}, "on_each_pair's_order": {"agree": 1, "disagree": 0}, "mean_difference": 0.435, "mean_absolute_difference_as_percent_of_the_mean_size": 10.3, "mean_absolute_difference_in_changes_between_members_as_percent_of_their_mean_size": 11.6}}}, {"quantity": "the rigid work of separation, in J/m²", "methods_and_checks": ["The work of separation is the energy to part the crystal at a cut, per unit area, and so is the sum of the two new faces' energies. The rigid one moves the two sides apart with no atom relaxed, and the traction is its slope with the opening. r²SCAN relaxed a member in VASP 6.6.1 (a patched build), and any other functional is a single point on its structures, strained to its own lattice but for HSE06 and r²SCAN+rVV10. The main method missed its check against published measurements, most of them taken from abstracts or at second hand: Griffith's toughness was off by 64% (1.3 MPa√m) at the median of 12 measured planes of metallic crystals, and too low in 9, as plastic flow adds to the real one, and the order was right in 60% of the pairs whose measurements differ by over 30%. The plane of lowest toughness was one that is seen to cleave most readily in 36 of 47 crystals."], "members": [{"member": "(0 0 0 1)", "note": "r²SCAN gave the host's atoms at the faces moments of up to 0.48 μB, though the crystal isn't a magnet. It tends to overstate metals' magnetism.", "r2SCAN": 4.7, "PBEsol": 4.73, "RPBE": 4.15, "r2SCAN+rVV10": 5.08}, {"member": "(1 0 -1 0)", "note": "No wider cell was searched.", "r2SCAN": 4.04, "PBEsol": 4.3, "RPBE": 3.38, "r2SCAN+rVV10": 4.54}], "agreement": {"margin": 0.03, "all methods": {"on_each_member's_sign": {"agree": 2, "disagree": 0}, "on_each_pair's_order": {"agree": 1, "disagree": 0}}, "PBEsol against r2SCAN": {"on_each_member's_sign": {"agree": 2, "disagree": 0}, "on_each_pair's_order": {"agree": 1, "disagree": 0}, "mean_difference": 0.145, "mean_absolute_difference_as_percent_of_the_mean_size": 3.3, "mean_absolute_difference_in_changes_between_members_as_percent_of_their_mean_size": 34.8}, "RPBE against r2SCAN": {"on_each_member's_sign": {"agree": 2, "disagree": 0}, "on_each_pair's_order": {"agree": 1, "disagree": 0}, "mean_difference": -0.605, "mean_absolute_difference_as_percent_of_the_mean_size": 13.8, "mean_absolute_difference_in_changes_between_members_as_percent_of_their_mean_size": 16.7}, "r2SCAN+rVV10 against r2SCAN": {"on_each_member's_sign": {"agree": 2, "disagree": 0}, "on_each_pair's_order": {"agree": 1, "disagree": 0}, "mean_difference": 0.44, "mean_absolute_difference_as_percent_of_the_mean_size": 10.1, "mean_absolute_difference_in_changes_between_members_as_percent_of_their_mean_size": 18.2}}}, {"quantity": "the peak of the rigid traction, in GPa", "methods_and_checks": ["The work of separation is the energy to part the crystal at a cut, per unit area, and so is the sum of the two new faces' energies. The rigid one moves the two sides apart with no atom relaxed, and the traction is its slope with the opening. r²SCAN relaxed a member in VASP 6.6.1 (a patched build), and any other functional is a single point on its structures, strained to its own lattice but for HSE06 and r²SCAN+rVV10. The main method missed its check against published measurements, most of them taken from abstracts or at second hand: Griffith's toughness was off by 64% (1.3 MPa√m) at the median of 12 measured planes of metallic crystals, and too low in 9, as plastic flow adds to the real one, and the order was right in 60% of the pairs whose measurements differ by over 30%. The plane of lowest toughness was one that is seen to cleave most readily in 36 of 47 crystals."], "members": [{"member": "(0 0 0 1)", "note": "r²SCAN gave the host's atoms at the faces moments of up to 0.48 μB, though the crystal isn't a magnet. It tends to overstate metals' magnetism.", "r2SCAN": 29.0, "PBEsol": 27.9, "RPBE": 25.4, "r2SCAN+rVV10": 29.7}, {"member": "(1 0 -1 0)", "note": "No wider cell was searched.", "r2SCAN": 30.3, "PBEsol": 31.2, "RPBE": 26.3, "r2SCAN+rVV10": 31.4}], "agreement": {"margin": 0.3, "all methods": {"on_each_member's_sign": {"agree": 2, "disagree": 0}, "on_each_pair's_order": {"agree": 1, "disagree": 0}}, "PBEsol against r2SCAN": {"on_each_member's_sign": {"agree": 2, "disagree": 0}, "on_each_pair's_order": {"agree": 1, "disagree": 0}, "mean_difference": -0.1, "mean_absolute_difference_as_percent_of_the_mean_size": 3.4, "mean_absolute_difference_in_changes_between_members_as_percent_of_their_mean_size": 153.8}, "RPBE against r2SCAN": {"on_each_member's_sign": {"agree": 2, "disagree": 0}, "on_each_pair's_order": {"agree": 1, "disagree": 0}, "mean_difference": -3.8, "mean_absolute_difference_as_percent_of_the_mean_size": 12.8, "mean_absolute_difference_in_changes_between_members_as_percent_of_their_mean_size": 30.8}, "r2SCAN+rVV10 against r2SCAN": {"on_each_member's_sign": {"agree": 2, "disagree": 0}, "on_each_pair's_order": {"agree": 1, "disagree": 0}, "mean_difference": 0.9, "mean_absolute_difference_as_percent_of_the_mean_size": 3.0, "mean_absolute_difference_in_changes_between_members_as_percent_of_their_mean_size": 30.8}}}, {"quantity": "Griffith's toughness at its least, in MPa√m", "methods_and_checks": ["The work of separation is the energy to part the crystal at a cut, per unit area, and so is the sum of the two new faces' energies. The rigid one moves the two sides apart with no atom relaxed, and the traction is its slope with the opening. r²SCAN relaxed a member in VASP 6.6.1 (a patched build), and any other functional is a single point on its structures, strained to its own lattice but for HSE06 and r²SCAN+rVV10. The main method missed its check against published measurements, most of them taken from abstracts or at second hand: Griffith's toughness was off by 64% (1.3 MPa√m) at the median of 12 measured planes of metallic crystals, and too low in 9, as plastic flow adds to the real one, and the order was right in 60% of the pairs whose measurements differ by over 30%. The plane of lowest toughness was one that is seen to cleave most readily in 36 of 47 crystals."], "members": [{"member": "(0 0 0 1)", "note": "r²SCAN gave the host's atoms at the faces moments of up to 0.48 μB, though the crystal isn't a magnet. It tends to overstate metals' magnetism.", "r2SCAN": 1.2}, {"member": "(1 0 -1 0)", "note": "No wider cell was searched.", "r2SCAN": 1.1}]}]}